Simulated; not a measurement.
{"material": "I4/m Nb₄N₅(001) on Fm-3m Cu(100)", "family": "joints between two conductors", "design": {"substrate": "Cu", "film": "Nb4N5", "fit": 1}, "method": "One abrupt interface between two stoichiometric slabs in vacuum, at 0 K, with the film strained to the substrate. Indices are on the axes of each space group's standard setting. Each crystal was relaxed beforehand in r²SCAN+rVV10 in VASP. The learned potential PET-MAD ranked its faces and endings, and with D3 chose the arrangement, and but for magnetic metals and some other magnets set the film's thinning and inner displacements and each slab's far face, which DFT holds as they are. r²SCAN+rVV10 in our DFT code (PAW, 480 eV, dipole correction) relaxed up to 6 Å on each side of the interface, and the same atoms of each slab alone, for up to three pairs of endings. The values are those of the pair with the highest work of separation less the cost of its two cuts, which is the potential's less what the bare slabs gain in DFT.", "check_against_measurements": {"summary": "The works were compared with published values for 30 pairs. The 6 pairs of solid elements, whose values rest on estimated surface energies, were 0.27 J/m² off (root mean square), but the 24 of a metal on a carbide, nitride or boride, mostly measured as liquid drops and then raised by 28% (the median by which the solid metals' calculated surface energies exceed their liquids' measured surface tensions), were 1.3 J/m² too high on average, and their differences hardly beat predicting none (1.15 against 1.26 J/m²). The work functions of 41 faces, nearly all of elements, were 0.31 eV off, and 0.11 eV too low on average. Works between other compounds, and the distance, are unchecked. About a fifth of the library was added after this comparison: most of its magnets, ordered alloys and semimetals, every crystal of over 24 atoms, and those with Pr, Nd or a noble gas.", "properties": {"work of separation": {"bar": "missed, with an error in a change of 1.18 J/m², against a bar of 0.45 and 1.44 for predicting no change", "least_change_taken_as_resolved": "1.45 J/m²"}, "contact potential": {"bar": "missed, with an error in a change of 0.41 eV, against a bar of 0.30 and 0.82 for predicting no change", "least_change_taken_as_resolved": "0.45 eV"}}}, "warnings": ["Nothing tests how far the two crystals would react in time, or whether this interface could be grown. Other faces, endings or oxygen contents can give very different values."], "substrate": {"formula": "Cu", "space_group": "Fm-3m", "lattice_lengths_A": [3.569, 3.569, 3.569], "face": "(100)", "cells_in_the_ending": 1, "outer_planes_before_relaxing": "Cu, Cu at 1.8 Å", "bare_work_function_eV": 4.68}, "film": {"formula": "Nb4N5", "space_group": "I4/m", "lattice_lengths_A": [6.866, 6.866, 4.275], "face": "(001)", "cells_in_the_ending": 1, "outer_planes_before_relaxing": "Nb₄N₅, Nb₄N₅ at 2.1 Å", "on_the_relaxed_bare_face": "each element's outermost atom lies at a depth of 0.0 Å for N and 0.2 Å for Nb", "note": "The lattice lengths are the unstrained crystal's, and the bare levels the strained film's.", "bare_work_function_eV": 3.17}, "fit": "1 cell of Nb₄N₅(001) on 8 of Cu(100), with [010] along [001], in 51.0 Å² and 110 atoms; the film is strained by +4.0% and +4.0% in the plane and −1.9% along its normal", "values": {"work_of_separation_J_per_m2": 1.88, "shortest_distance_across_A": 2.0, "contact_potential_eV": -1.51}, "standard_errors": {}, "definitions": {"work_of_separation_J_per_m2": "The energy to part the interface into two relaxed slabs, with the film still strained.", "shortest_distance_across_A": "The shortest distance between an atom of the substrate and one of the film.", "contact_potential_eV": "The film's work function less the substrate's, on the bare faces that join."}, "search": ["the learned potential PET-MAD, with D3's dispersion, relaxed 32 placings, and has a work of separation of 2.12 J/m² for this one", "Nb₄N₅ ends, before relaxing and in one cell of its face, in Nb₄N₅, Nb₄N₅ at 2.1 Å"], "other_endings": [], "bonding": "shortest distance across 2.00 Å (N–Cu, the film's atom first); contacts within 1.17 times their covalent radii and 0.7 Å of both atoms' shortest: N–Cu 7.8 per nm² at 2.00–2.13 Å, Nb–Cu 11.8 per nm² at 2.60–3.15 Å", "structure": {"cell_A": [[5.048, 5.048, 0.0], [-5.048, 5.048, 0.0], [0.0, 0.0, 38.4]], "symbols": "Cu Cu Cu Cu Cu Cu Cu Cu Cu Cu Cu Cu Cu Cu Cu Cu Cu Cu Cu Cu Cu Cu Cu Cu Cu Cu Cu Cu Cu Cu Cu Cu Cu Cu Cu Cu Cu Cu Cu Cu Cu Cu Cu Cu Cu Cu Cu Cu Cu Cu Cu Cu Cu Cu Cu Cu Nb Nb Nb Nb N N N N N Nb Nb Nb Nb N N N N N Nb Nb Nb Nb N N N N N Nb Nb Nb Nb N N N N N Nb Nb Nb Nb N N N N N Nb Nb Nb Nb N N N N N", "substrate_atoms": 56, "positions_from_the_learned_potential_A": [[2.52, 7.57, 7.58], [-1.26, 3.78, 9.3], [-2.52, 2.52, 11.08], [-1.26, 3.79, 12.83], [-2.51, 2.51, 14.58], [-1.25, 3.72, 16.32], [-2.47, 2.7, 18.21], [-2.52, 5.05, 7.58], [-1.26, 6.31, 9.3], [-2.52, 5.05, 11.08], [-1.26, 6.31, 12.83], [-2.54, 5.04, 14.57], [-1.3, 6.33, 16.23], [-2.54, 5.12, 17.94], [0.0, 10.09, 7.58], [-3.79, 6.31, 9.3], [0.0, 0.0, 11.08], [1.26, 1.26, 12.83], [5.03, 5.07, 14.6], [1.21, 1.28, 16.36], [-0.12, 9.91, 18.27], [0.0, 2.52, 7.58], [1.26, 3.78, 9.3], [0.0, 2.52, 11.08], [1.26, 3.79, 12.83], [-0.0, 2.51, 14.59], [1.3, 3.76, 16.4], [0.16, 2.5, 18.24], [0.0, 5.05, 7.58], [1.26, 6.31, 9.3], [0.0, 5.05, 11.08], [1.26, 6.31, 12.83], [0.02, 5.03, 14.6], [1.35, 6.29, 16.31], [-0.08, 5.05, 17.93], [0.0, 7.57, 7.58], [1.26, 8.83, 9.3], [0.0, 7.57, 11.08], [1.26, 8.83, 12.83], [0.0, 7.59, 14.58], [-3.79, 3.81, 16.31], [0.04, 7.5, 17.87], [-2.52, 7.57, 7.58], [-1.26, 8.83, 9.3], [2.52, 2.52, 11.08], [3.79, 3.79, 12.83], [2.5, 2.54, 14.57], [3.73, 3.84, 16.37], [-2.38, 7.57, 18.16], [2.52, 5.05, 7.58], [3.79, 6.31, 9.3], [2.52, 5.05, 11.08], [3.79, 6.31, 12.83], [2.54, 5.05, 14.58], [3.79, 6.29, 16.52], [2.3, 5.11, 18.36], [1.59, 5.55, 30.59], [-1.38, 6.19, 30.59], [0.75, 2.52, 30.58], [-0.59, 9.24, 30.58], [2.61, 3.37, 30.78], [0.46, 7.34, 30.82], [-0.27, 4.42, 30.82], [3.68, 6.15, 30.73], [-3.46, 5.63, 30.72], [-3.33, 5.21, 28.67], [3.52, 6.55, 28.67], [0.74, 7.51, 28.65], [-0.54, 4.26, 28.65], [-2.43, 3.36, 28.65], [0.57, 2.32, 28.66], [-0.37, 9.44, 28.67], [-1.38, 6.34, 28.65], [1.57, 5.42, 28.65], [1.73, 5.29, 26.56], [-1.54, 6.49, 26.55], [0.69, 2.47, 26.54], [-0.5, 9.29, 26.54], [2.62, 3.36, 26.54], [0.52, 7.31, 26.55], [-0.32, 4.47, 26.54], [3.74, 6.3, 26.56], [-3.54, 5.47, 26.56], [-3.32, 5.27, 24.47], [3.52, 6.49, 24.48], [0.71, 7.53, 24.48], [-0.53, 4.23, 24.48], [-2.43, 3.36, 24.49], [0.55, 2.28, 24.48], [-0.34, 9.52, 24.46], [-1.32, 6.28, 24.47], [1.52, 5.48, 24.46], [1.73, 5.24, 22.37], [-1.54, 6.59, 22.4], [0.7, 2.48, 22.42], [-0.53, 9.31, 22.36], [2.61, 3.38, 22.4], [0.53, 7.34, 22.37], [-0.33, 4.44, 22.36], [3.69, 6.34, 22.39], [-3.49, 5.46, 22.39], [-3.5, 5.68, 20.38], [3.64, 6.34, 20.39], [0.75, 7.44, 20.37], [-0.64, 4.19, 20.38], [-2.46, 3.3, 20.28], [0.5, 2.37, 20.25], [-0.22, 9.52, 20.28], [-1.41, 6.19, 20.39], [1.57, 5.52, 20.3]], "relaxed_positions_A": [[2.52, 7.57, 7.58], [-1.26, 3.78, 9.3], [-2.52, 2.52, 11.08], [-1.26, 3.79, 12.83], [-2.5, 2.5, 14.61], [-1.25, 3.71, 16.34], [-2.35, 2.79, 18.31], [-2.52, 5.05, 7.58], [-1.26, 6.31, 9.3], [-2.52, 5.05, 11.08], [-1.26, 6.31, 12.83], [-2.53, 5.04, 14.6], [-1.27, 6.35, 16.28], [-2.58, 5.18, 17.96], [0.0, 10.09, 7.58], [-3.79, 6.31, 9.3], [0.0, 0.0, 11.08], [1.26, 1.26, 12.83], [5.02, 5.06, 14.63], [1.21, 1.28, 16.38], [-0.16, 9.83, 18.41], [0.0, 2.52, 7.58], [1.26, 3.78, 9.3], [0.0, 2.52, 11.08], [1.26, 3.79, 12.83], [0.0, 2.51, 14.61], [1.32, 3.78, 16.44], [0.22, 2.43, 18.29], [0.0, 5.05, 7.58], [1.26, 6.31, 9.3], [0.0, 5.05, 11.08], [1.26, 6.31, 12.83], [0.03, 5.03, 14.62], [1.35, 6.28, 16.37], [-0.14, 4.99, 17.99], [0.0, 7.57, 7.58], [1.26, 8.83, 9.3], [0.0, 7.57, 11.08], [1.26, 8.83, 12.83], [0.01, 7.59, 14.6], [-3.79, 3.79, 16.38], [0.1, 7.44, 17.99], [-2.52, 7.57, 7.58], [-1.26, 8.83, 9.3], [2.52, 2.52, 11.08], [3.79, 3.79, 12.83], [2.51, 2.54, 14.59], [3.78, 3.82, 16.41], [-2.35, 7.65, 18.2], [2.52, 5.05, 7.58], [3.79, 6.31, 9.3], [2.52, 5.05, 11.08], [3.79, 6.31, 12.83], [2.54, 5.05, 14.61], [3.79, 6.27, 16.65], [2.23, 5.21, 18.48], [1.75, 5.51, 30.72], [-1.23, 6.15, 30.72], [0.91, 2.48, 30.71], [-0.44, 9.2, 30.72], [2.77, 3.33, 30.92], [0.61, 7.3, 30.95], [-0.12, 4.38, 30.95], [3.84, 6.11, 30.87], [-3.3, 5.59, 30.86], [-3.17, 5.17, 28.8], [3.68, 6.51, 28.8], [0.89, 7.47, 28.78], [-0.39, 4.22, 28.78], [-2.27, 3.32, 28.78], [0.73, 2.28, 28.79], [-0.22, 9.4, 28.8], [-1.22, 6.3, 28.79], [1.73, 5.38, 28.79], [1.89, 5.25, 26.69], [-1.39, 6.45, 26.69], [0.85, 2.43, 26.67], [-0.35, 9.25, 26.67], [2.77, 3.32, 26.67], [0.67, 7.27, 26.68], [-0.17, 4.43, 26.68], [3.89, 6.26, 26.7], [-3.39, 5.43, 26.7], [-3.2, 5.34, 24.55], [3.78, 6.19, 24.56], [0.92, 7.59, 24.57], [-0.47, 4.17, 24.57], [-2.27, 3.31, 24.58], [0.7, 2.26, 24.62], [-0.22, 9.43, 24.57], [-1.15, 6.21, 24.61], [1.72, 5.5, 24.6], [1.92, 5.2, 22.47], [-1.42, 6.53, 22.47], [0.77, 2.4, 22.5], [-0.4, 9.27, 22.43], [2.73, 3.32, 22.5], [0.65, 7.3, 22.5], [-0.16, 4.4, 22.53], [3.84, 6.32, 22.47], [-3.36, 5.41, 22.48], [-3.36, 5.66, 20.43], [3.76, 6.38, 20.46], [0.93, 7.4, 20.45], [-0.45, 4.11, 20.47], [-2.35, 3.3, 20.37], [0.73, 2.35, 20.28], [-0.09, 9.48, 20.38], [-1.24, 6.15, 20.52], [1.66, 5.47, 20.44]], "largest_force_eV_per_A": 0.048}, "run_times": ["structure search with the learned potential PET-MAD and D3 (110 atoms): 151 s on 16 vCPUs (Intel Xeon).", "r²SCAN+rVV10 relaxation of a slab in our DFT code, 5 runs (54 to 110 atoms): 22 to 490 s each on 16 vCPUs (AMD EPYC).", "r²SCAN+rVV10 single point of a slab in our DFT code, 3 runs (54 to 110 atoms): 48 to 311 s each on 16 vCPUs (AMD EPYC, Intel Xeon)."]}